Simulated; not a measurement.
{"formula": "Zr6CuO", "space_group": "P-1", "property": "relaxed structure and formation energy", "method": {"name": "r²SCAN", "program": "dft", "known_error": "On alloys and other crystals with few anions or none in our tests, it missed measured formation enthalpies by 0.05 eV per atom and volumes by 1.5% on average. Its competing phases and elements may have used one too. Put on one zero, their energies agreed within 0.13 meV per atom in nine of ten, but about one magnetic run in fifty ended in another state."}, "notes": ["A learned potential took the relaxation's first steps, and DFT finished it. No distortion of lower symmetry was looked for, except any that an order of spins or orbitals brings, so the crystal may be unstable against one.", "The hull is built from a list of measured and predicted phases of these elements, in the same method. Most of those were relaxed by a learned potential and then loosely by DFT, which in a few left the potential's cell as it was.", "In our tests the cohesive energies of 22 transition metals missed by 0.4 eV per atom on average, and a compound carries its elements' errors in proportion.", "The states at the Fermi level are averaged over about 0.1 eV.", "A label such as Zr1 counts that element's sites, in the structure's order.", "The formation energy is relative to ω-Zr (lower in r²SCAN than its usual form), fcc Cu and O₂ molecules.", "Our list of phases has no other structure of this formula, so none was compared.", "r²SCAN binds monovalent Cu in oxides too weakly against divalent Cu and the metal, by about 0.1 eV for each Cu atom in our test against measurement. So it makes Cu₂O unstable against CuO and Cu, though the real one is stable."], "structure": {"cell": {"a": 5.058, "b": 5.721, "c": 5.876, "alpha": 81.24, "beta": 66.45, "gamma": 89.15}, "sites": [["Zr", "2i", 0.0965, 0.6347, 0.7589], ["Zr", "2i", 0.2557, 0.1723, 0.4952], ["Zr", "2i", 0.4287, 0.7174, 0.1498], ["Cu", "1a", 0, 0, 0], ["O", "1h", 0.5, 0.5, 0.5]], "relaxed_in": "r²SCAN", "before_relaxation": {"source": "a calculated one from the Alexandria database", "space_group": "P-1", "cell": {"a": 5.088, "b": 5.734, "c": 5.908, "alpha": 81.14, "beta": 66.4, "gamma": 89.36}, "sites": [["Zr", "2i", 0.0954, 0.6326, 0.7568], ["Zr", "2i", 0.2587, 0.1692, 0.4925], ["Zr", "2i", 0.4283, 0.7177, 0.1482], ["Cu", "1a", 0, 0, 0], ["O", "1h", 0.5, 0.5, 0.5]]}}, "values": {"formation_energy_eV_per_atom": -0.723, "energy_above_hull_meV_per_atom": 90, "cohesive_energy_eV_per_atom": 5.83, "band_gap_eV": 0.0, "states_at_fermi_level_per_eV_per_atom": 0.77, "unenhanced_sommerfeld_coefficient_mJ_per_K2_per_mol_of_atoms": 1.82, "density_g_per_cm3": 6.77, "volume_Å3_per_atom": 19.23, "magnetic_order": "none", "dimensions_of_bonding": 3, "is_polar": false, "nearest_neighbours_Å": {"Zr–O": 2.21, "Zr–Cu": 2.63}, "neighbours": {"Zr1": "1 O at 2.21 Å, 1 Cu at 2.63 Å and 10 Zr at 2.80 to 3.43 Å", "Zr2": "1 O at 2.27 Å, 1 Cu at 2.74 Å and 11 Zr at 2.86 to 3.43 Å", "Zr3": "1 O at 2.39 Å, 2 Cu at 3.01 and 3.07 Å and 12 Zr at 3.17 to 3.43 Å", "Cu": "8 Zr at 2.63 to 3.07 Å [cube]", "O": "6 Zr (2 at 2.21, 2 at 2.27 and 2 at 2.39 Å) [OZr₆ octahedron]"}, "lowest_mixture_of_other_formulas": [{"formula": "Zr6O", "space_group": "P-31c", "share_of_atoms": 0.583, "formation_energy_eV_per_atom": -0.875, "structure_is_by_analogy": true}, {"formula": "Zr4Cu2O", "space_group": "Fd-3m", "share_of_atoms": 0.292, "formation_energy_eV_per_atom": -0.984, "structure_is_by_analogy": true}, {"formula": "Zr2Cu", "space_group": "I4/mmm", "share_of_atoms": 0.125, "formation_energy_eV_per_atom": -0.128, "structure_is_from": "the Materials Project"}], "energy_above_that_mixture_meV_per_atom": 90}, "notes_on_the_results": {"notes": ["No lower state came from starting with parallel or opposed spins."]}, "run_times": {"relaxation_and_ground_state": ["The learned potential PET-MAD, first guess at the structure, which DFT may not use (8 atoms): 13 s on 4 vCPUs (AMD EPYC).", "r²SCAN single point, 7 runs (8 atoms): from 18 s (216 k-points, light settings) to 34 s (210 k-points, spin-polarised, light settings) on 4 vCPUs, summing to 2.8 min.", "r²SCAN single point, 6 runs (spin-polarised, light settings): from 16 s (8 atoms, 210 k-points) to 32 s (16 atoms, 120 k-points) on 16 vCPUs, summing to 2.1 min.", "r²SCAN relaxation (8 atoms, 288 k-points, 6 steps): 4 s on one H100 GPU.", "r²SCAN single point with band energies (8 atoms, 336 k-points, bands at 775 k-points): 18 s on 16 vCPUs (AMD EPYC).", "Together these used 51 vCPU-minutes and 4 s of an H100."]}}